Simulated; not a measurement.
{"formula": "TaRh2Te6", "space_group": "C2/m", "property": "Bader charges", "method": {"name": "r²SCAN+rVV10, with Bader's analysis of the density", "program": "our DFT code", "known_error": "In our tests on over 100 crystals, our DFT code's and VASP's mean charges of an element differed by 0.01 e in the median, and by about 0.3 e at most, in perchlorates, where our DFT code's match a calculation with all the electrons."}, "notes": ["Sites are numbered by element in the order of the structure's list, and are given only where an element's atoms differ by 0.05 e or more.", "A Bader charge is not an oxidation state: in a salt it's usually smaller, and in an alloy it also counts how the atoms share the space.", "Our own script averages the atoms' charges, and gives any maximum of the density on a bond between two like atoms of a non-metal or metalloid to those atoms.", "Electrons between the atoms, as in an electride, count as an atom's unless the density has a maximum there.", "The values leave out spin–orbit coupling."], "values": {"mean_charges_e": {"Rh": -0.18, "Ta": 1.29, "Te": -0.16}, "charges_of_unlike_sites_e": {"Te1": -0.23, "Te2": 0.13, "Te3": -0.37}, "mean_basin_volumes_Å3": {"Rh": 17.8, "Ta": 16.1, "Te": 29.2}}, "structure": {"cell": {"a": 20.283, "b": 3.89, "c": 5.744, "beta": 90.89}, "sites": [["Rh", "4i", 0.3368, 0, 0.4777], ["Ta", "2a", 0, 0, 0], ["Te", "4i", 0.1202, 0, 0.7953], ["Te", "4i", 0.217, 0, 0.2748], ["Te", "4i", 0.4515, 0, 0.7002]], "relaxed_in": "r²SCAN+rVV10", "starting_structure": "a calculated one from the Open Quantum Materials Database"}, "ground_state": {"method": "r²SCAN+rVV10", "program": "our DFT code", "energy_above_hull_meV_per_atom": 79, "magnetic_order": "none"}, "run_times": {"this_property": ["Our DFT code, r²SCAN+rVV10 single point with Bader charges (9 atoms, 400 k-points): 12 s on 16 vCPUs (AMD EPYC)."]}}